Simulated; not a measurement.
{"formula": "BaCoRhP2", "space_group": "I-4m2", "property": "relaxed structure and formation energy", "method": {"name": "r²SCAN", "program": "dft", "known_error": "On magnetic metals in our tests, it missed measured formation enthalpies by 0.08 eV per atom and volumes by 2% on average. Its competing phases and elements may have used any of our builds. Put on one zero, their energies agreed within 0.13 meV per atom in nine of ten, but about one magnetic run in fifty ended in another state."}, "notes": ["A learned potential took the relaxation's first steps, and DFT finished it. No distortion of lower symmetry was looked for, except any that an order of spins or orbitals brings, so the crystal may be unstable against one.", "The hull is built from a list of measured and predicted phases of these elements, in the same method. Most of those were relaxed by a learned potential and then loosely by DFT, which in a few left the potential's cell as it was.", "In our tests the cohesive energies of 22 transition metals missed by 0.4 eV per atom on average, and a compound carries its elements' errors in proportion.", "The states at the Fermi level are averaged over about 0.1 eV.", "Our list of phases has no other structure of this formula, so none was compared.", "r²SCAN puts the magnetic metals Cr, Fe and Co too low in energy beside many of their compounds, so one that has been made can seem unstable, most of all where that element is among its competing phases. In our tests, the formation energies of CoSb, Co₂P, Zr₂Co, HfCo₂, FeGe, FeSi and Cr₃Si lay about 0.1 to 0.2 eV per atom above measured ones, but those of Pt's alloys with Cr or Fe (CrPt₃, FePt, FePt₃ and Fe₃Pt) lay about as far below.", "r²SCAN can give a metal moments that are too large, or that the real one lacks, and can choose the wrong order."], "values": {"formation_energy_eV_per_atom": -0.961, "energy_above_hull_meV_per_atom": 18, "cohesive_energy_eV_per_atom": 4.76, "band_gap_eV": 0.0, "states_at_fermi_level_per_eV_per_atom": 0.51, "unenhanced_sommerfeld_coefficient_mJ_per_K2_per_mol_of_atoms": 1.19, "density_g_per_cm3": 6.26, "volume_Å3_per_atom": 19.15, "magnetic_order": "antiferromagnetic", "kind_of_order_is_decided_in_this_method": true, "net_moment_μB_per_formula_unit": 0.0, "dimensions_of_bonding": 3, "is_polar": false, "nearest_neighbours_Å": {"Co–P": 2.28, "Rh–P": 2.28, "Ba–P": 3.38}, "neighbours": {"Ba": "8 P at 3.38 Å [BaP₈ cube]", "Co": "4 P at 2.28 Å and 4 Rh at 2.77 Å [CoP₄ tetrahedron, angles 105 to 118°]", "Rh": "4 P at 2.28 Å and 4 Co at 2.77 Å [RhP₄ tetrahedron, angles 105 to 118°]", "P": "2 Co at 2.28 Å, 2 Rh at 2.28 Å and 4 Ba at 3.38 Å"}, "shortest_distances_of_other_pairs_Å": {"Ba–Co": 3.68, "Ba–Rh": 3.68, "Ba–Ba": 3.92, "Co–Co": 3.92, "Rh–Rh": 3.92}, "lowest_mixture_of_other_formulas": [{"formula": "BaCo2P2", "space_group": "I4/mmm", "share_of_atoms": 0.5, "formation_energy_eV_per_atom": -0.859, "structure_is_by_analogy": true}, {"formula": "BaRh2P2", "space_group": "I4/mmm", "share_of_atoms": 0.5, "formation_energy_eV_per_atom": -1.1, "structure_is_from": "the Materials Project"}], "energy_above_that_mixture_meV_per_atom": 18}, "structure": {"cell": {"a": 3.922, "c": 12.451}, "sites": [["Ba", "2a", 0, 0, 0], ["Co", "2c", 0, 0.5, 0.25], ["Rh", "2d", 0, 0.5, 0.75], ["P", "4e", 0, 0, 0.3442]], "relaxed_in": "r²SCAN", "before_relaxation": {"source": "a calculated one from the Alexandria database", "space_group": "I-4m2", "cell": {"a": 3.9, "c": 12.62}, "sites": [["Ba", "2a", 0, 0, 0], ["Co", "2c", 0, 0.5, 0.25], ["Rh", "2d", 0, 0.5, 0.75], ["P", "4e", 0, 0, 0.3467]]}}, "notes_on_the_results": {"notes": ["Through its 8 P, Ba shares faces with 4 Ba, edges with 4 Ba, 4 Co and 4 Rh, and corners with 8 Co and 8 Rh. Through its 4 P, Co shares edges with 4 Ba and 4 Rh, and corners with 8 Ba and 4 Co (Co–P–Co 118°). Through its 4 P, Rh shares edges with 4 Ba and 4 Co, and corners with 8 Ba and 4 Rh (Rh–P–Rh 118°).", "The formation energy is relative to bcc Ba, ferromagnetic fcc Co (lower in r²SCAN than its usual form), fcc Rh and black P (measured enthalpies usually start from red P or else from white P, which lies higher)."]}, "run_times": {"relaxation_and_ground_state": ["The learned potential PET-OMat, first guess at the structure, which DFT may not use (5 atoms): 9 s on 4 vCPUs (AMD EPYC).", "r²SCAN single point, 7 runs: from 11 s (5 atoms, 100 k-points, spin-polarised) to 42 s (10 atoms, 256 k-points, spin-polarised, light settings) on 4 vCPUs (AMD EPYC), summing to 2.6 min.", "r²SCAN single point, 2 runs (10 atoms, spin-polarised): 19 s (288 k-points, light settings) and 20 s (504 k-points) on 16 vCPUs (AMD EPYC).", "r²SCAN relaxation (5 atoms, 400 k-points, spin-polarised, 5 steps): 30 s on 4 vCPUs (AMD EPYC).", "r²SCAN relaxation, 3 runs (spin-polarised, 4 steps): from 12 s (10 atoms, 200 k-points) to 35 s (10 atoms, 504 k-points) on 16 vCPUs (AMD EPYC), summing to 64 s.", "r²SCAN single point with band energies (10 atoms, 504 k-points, bands at 211 k-points, spin-polarised): 63 s on 16 vCPUs (AMD EPYC).", "Together these used 57 vCPU-minutes."]}}